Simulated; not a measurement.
{"material": "amorphous Ge₂₁As₁₈Se₆₁", "family": "infrared chalcogenide glasses", "design": {"base": "Se", "second": "As", "second_percent": 18, "third": "Ge", "third_percent": 21, "fourth": null, "fourth_percent": 0}, "nominal_atomic_percent": {"As": 18.0, "Ge": 21.0, "Se": 61.0}, "method": "One cell of this glass, which learned potentials quenched from the melt and DFT then relaxed. One cell's values scatter about the glass's. The melts were cooled under a load, which was chosen to bring six trial glasses near their measured densities. So fast a quench leaves more disorder than a real glass has, and the composition may really crystallise or unmix. VASP then calculated the cells in r²SCAN+rVV10 at one k-point, without spin. A cell counts as relaxed if no force is over 0.15 eV/Å. A learned potential proposes how the ions follow a strain or a field, and directions in which it slides are pinned. That can leave one cell's modulus a fifth too high. The moduli are Voigt's averages, an upper bound. Neighbours are counted within 0.4 Å of the sum of their covalent radii but not across four-membered rings, and their means are over the atoms. The mean bond length averages each kind of bond's median. The formation energy is from the elements' crystals and molecules, whose runs had their own cutoff and k-meshes, with no correction. The electrons' responses are plain r²SCAN's. The spectrum is of independent electrons on a finer mesh, with the empty bands raised by HSE06's shift. Tauc's line is fitted where α is 100,000 to 400,000 per cm. The index is at 1550 nm, from that spectrum alone. The index leaves out the defects' absorption, below the Tauc gap or under 0.25 eV in r²SCAN. A nearly gapless cell's index can be a fifth from the others'.", "check_against_measurements": {"summary": "Against measurements on chalcogenide films and glasses, this method's mean error, and its root-mean-square error in a change, were: density 3% low and 4% (32 cases, and 1 with no value); Young's modulus 14% low and 20% (32 cases); index 7% high and 11% (18 cases); dielectric constant κ 4% high and 24% (8 cases, and 2 with no value); Tauc gap 22% low and 29% (27 cases). Over amorphous materials of all sorts, they were 1% high and 2% for 50 bond lengths, and 1% high and 13% for 53 coordination numbers. Between like materials the Tauc gap did no better than predicting no change. There were too few cases to judge dielectric constant κ. No formation energy or thermal conductivity was compared.", "properties": {"density": {"bar": "met", "least_change_taken_as_resolved": "10%"}, "Young's modulus": {"bar": "missed, with an error in a change of 20%, against a bar of 13% and 44% for predicting no change", "least_change_taken_as_resolved": "22%"}, "refractive index": {"bar": "missed, with an error in a change of 11%, against a bar of 3.5% and 22% for predicting no change", "least_change_taken_as_resolved": "13%"}, "mean bond length": {"bar": "missed, with an error in a change of 2.7% among films, against a bar of 2% and 22% for predicting no change", "least_change_taken_as_resolved": "4%"}, "mean coordination number": {"bar": "missed, with an error in a change of 13% (15% among films), against a bar of 10% and 69% for predicting no change", "least_change_taken_as_resolved": "17%"}}, "failed": {"Tauc gap, between like materials": "an error in a change of 29%, against a bar of 9% and 24% for predicting no change"}}, "atoms_in_the_cell": {"As": 18, "Ge": 21, "Se": 61}, "density_g_per_cm3": 4.142, "youngs_modulus_gpa": 11.44, "mean_coordination": 2.6, "mean_bond_length_angstrom": 2.406, "formation_energy_ev_per_atom": -0.13, "static_dielectric_constant": 8.725, "refractive_index": 2.584, "tauc_gap_ev": 1.567, "bulk_modulus_gpa": 11.722, "shear_modulus_gpa": 4.277, "electronic_dielectric_constant": 6.393, "hse06_gap_between_levels_at_gamma_ev": 1.544, "failures": [], "structure_from_the_learned_potential": {"cubic_cell_side_angstrom": 14.501, "positions_angstrom": {"As": [[1.28, 4.106, 10.548], [4.083, 7.064, 11.229], [12.249, 6.657, 12.753], [4.623, 6.034, 6.004], [10.219, 1.548, 12.763], [7.936, 2.644, 6.98], [3.266, 11.338, 8.17], [4.945, 11.372, 2.942], [11.541, 5.779, 7.095], [7.801, 10.071, 2.341], [9.891, 3.908, 4.202], [12.487, 14.395, 4.602], [11.526, 11.204, 10.038], [8.663, 4.107, 11.441], [9.409, 5.748, 5.822], [2.002, 0.596, 9.64], [4.999, 9.567, 7.868], [2.493, 1.358, 12.871]], "Ge": [[9.864, 11.495, 2.186], [4.96, 2.144, 1.647], [13.22, 3.263, 6.052], [6.513, 0.365, 8.567], [4.094, 5.81, 9.124], [5.136, 9.137, 10.373], [2.954, 14.35, 1.393], [13.203, 11.776, 0.112], [7.972, 7.102, 11.3], [11.199, 8.081, 9.919], [2.694, 7.556, 3.75], [5.156, 12.719, 6.054], [2.536, 5.079, 1.899], [8.757, 6.727, 2.679], [8.725, 13.18, 10.777], [1.788, 9.732, 10.616], [10.179, 13.835, 13.861], [14.263, 0.144, 7.13], [12.691, 10.487, 2.97], [0.12, 5.061, 13.981], [7.464, 3.688, 3.77]], "Se": [[13.608, 8.384, 3.555], [4.63, 8.27, 4.882], [6.628, 5.821, 3.155], [8.327, 0.211, 7.057], [14.499, 10.969, 11.46], [1.078, 9.05, 4.663], [2.635, 6.426, 7.371], [12.938, 2.182, 3.971], [0.624, 10.775, 13.742], [7.259, 2.015, 2.081], [2.326, 5.218, 4.251], [9.094, 7.196, 9.187], [0.65, 2.362, 7.158], [11.429, 3.415, 7.613], [12.595, 4.258, 13.113], [3.314, 1.385, 3.181], [10.905, 11.215, 4.332], [6.719, 2.66, 9.071], [3.044, 11.702, 5.792], [12.809, 6.44, 10.403], [10.26, 4.991, 2.112], [0.412, 13.424, 9.03], [0.491, 3.982, 1.521], [10.236, 0.527, 10.599], [9.698, 7.777, 4.586], [13.957, 12.381, 2.272], [8.678, 12.26, 12.981], [11.908, 0.086, 6.97], [8.005, 2.425, 13.015], [3.757, 10.749, 11.466], [7.055, 9.202, 11.831], [13.392, 5.559, 5.543], [4.819, 0.394, 14.485], [6.306, 11.281, 0.948], [8.463, 8.28, 0.892], [6.504, 5.207, 11.311], [6.105, 13.239, 3.944], [9.358, 11.659, 9.106], [1.747, 7.495, 11.305], [6.634, 11.2, 7.186], [0.227, 13.554, 5.089], [2.703, 7.405, 1.376], [12.006, 9.594, 8.289], [14.193, 7.352, 14.099], [12.414, 13.323, 13.066], [6.058, 2.894, 5.515], [9.327, 5.987, 12.916], [4.51, 0.14, 7.338], [0.514, 1.827, 11.219], [2.85, 12.077, 2.011], [10.946, 9.549, 11.762], [1.401, 9.861, 8.297], [10.021, 13.821, 1.729], [2.116, 4.578, 12.748], [1.06, 0.373, 0.052], [6.414, 13.597, 10.546], [3.017, 13.947, 11.464], [3.492, 3.522, 9.759], [6.127, 6.087, 7.941], [11.498, 10.118, 0.824], [4.455, 4.272, 0.758]]}}, "structure_relaxed_by_dft": {"cubic_cell_side_angstrom": 14.555, "positions_angstrom": {"As": [[1.447, 4.054, 10.484], [4.504, 6.994, 11.201], [12.529, 6.684, 11.793], [4.287, 5.916, 6.004], [10.834, 1.285, 12.938], [8.035, 2.495, 6.822], [3.468, 11.236, 8.316], [4.703, 11.738, 2.924], [11.548, 5.732, 6.93], [7.339, 10.408, 2.532], [9.714, 4.018, 4.044], [12.43, 14.077, 4.677], [11.812, 11.508, 9.728], [9.421, 4.333, 11.91], [9.285, 5.724, 5.837], [2.087, 0.426, 9.628], [5.305, 9.627, 7.785], [2.471, 1.423, 12.811]], "Ge": [[9.613, 11.437, 2.349], [4.652, 2.547, 1.592], [13.159, 3.006, 6.061], [6.675, 0.375, 8.679], [4.143, 5.69, 9.157], [5.459, 9.128, 10.287], [2.681, 0.188, 1.371], [13.684, 10.85, 0.101], [8.531, 7.218, 11.325], [11.743, 8.335, 9.423], [2.038, 7.519, 4.009], [5.14, 12.883, 6.153], [1.992, 5.273, 1.883], [8.323, 6.968, 2.809], [8.951, 13.251, 10.871], [2.157, 9.735, 10.93], [10.569, 13.574, 14.009], [14.357, 14.467, 7.139], [12.299, 10.264, 3.18], [14.548, 5.1, 13.662], [7.26, 3.786, 3.806]], "Se": [[12.935, 8.237, 4.307], [4.029, 8.214, 5.097], [6.3, 5.942, 3.551], [8.386, 0.072, 7.07], [0.48, 11.142, 11.74], [0.471, 8.833, 5.193], [2.4, 5.984, 7.586], [12.74, 1.861, 4.048], [1.427, 11.508, 13.888], [6.97, 2.455, 1.846], [1.868, 5.097, 4.231], [9.775, 6.943, 9.263], [0.585, 2.196, 7.137], [11.411, 3.401, 7.638], [12.875, 4.283, 12.206], [3.055, 1.742, 3.153], [10.588, 11.274, 4.53], [7.087, 2.677, 9.031], [3.063, 11.769, 5.968], [13.697, 6.991, 9.658], [9.83, 5.283, 2.043], [0.532, 13.261, 9.052], [14.519, 4.216, 1.284], [10.527, 0.475, 10.72], [9.43, 7.856, 4.719], [14.106, 11.556, 2.498], [8.919, 12.201, 12.989], [11.981, 14.377, 7.074], [8.817, 2.58, 13.421], [4.225, 10.781, 11.483], [7.489, 9.306, 11.586], [13.294, 5.247, 5.318], [4.593, 0.699, 0.002], [6.124, 11.764, 0.984], [7.643, 8.492, 1.112], [7.196, 5.243, 11.3], [5.849, 13.569, 4.0], [9.523, 11.828, 9.076], [2.259, 7.538, 11.818], [6.788, 11.448, 7.153], [0.144, 13.305, 5.108], [1.957, 7.646, 1.622], [12.125, 10.027, 7.811], [13.994, 7.411, 13.586], [12.77, 12.994, 13.56], [6.023, 2.662, 5.492], [9.721, 6.415, 13.247], [4.587, 0.194, 7.544], [0.57, 1.817, 11.066], [2.532, 12.542, 2.161], [11.498, 9.675, 11.357], [1.817, 9.538, 8.582], [9.864, 13.732, 1.729], [2.129, 4.485, 12.76], [0.884, 0.672, 14.468], [6.633, 13.729, 10.694], [3.124, 13.97, 11.518], [3.734, 3.409, 9.948], [6.016, 6.024, 7.74], [10.966, 9.833, 1.222], [4.079, 4.718, 0.856]]}}, "run_times": ["melt and quench on a learned NEP in LAMMPS, and an anneal on PET-MAD-S 1.6, 6 runs (100 atoms): 1,064 to 1,714 s each on 4 vCPUs (AMD EPYC).", "r²SCAN+rVV10 relaxation in VASP, 6 runs (100 atoms): 919 to 4,750 s each on 16 vCPUs (AMD EPYC).", "r²SCAN response to a field in VASP, 4 runs (100 atoms): 2,030 to 3,486 s each on 16 vCPUs (AMD EPYC).", "r²SCAN+rVV10 force constants in VASP, 4 runs (100 atoms): 647 to 724 s each on 16 vCPUs (AMD EPYC).", "r²SCAN+rVV10 elastic constants in VASP, 6 runs (100 atoms): 1,116 to 1,646 s each on 16 vCPUs (AMD EPYC).", "HSE06 levels in VASP, 4 runs (100 atoms): 194 to 288 s each on 16 vCPUs (AMD EPYC).", "r²SCAN optical spectrum in VASP, 4 runs (100 atoms): 437 to 539 s each on 16 vCPUs (AMD EPYC)."]}